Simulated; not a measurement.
{"formula": "Cu2GaAlSe4", "space_group": "I-42m", "property": "point defect", "of": {"defect": "Ga vacancy"}, "method": {"name": "HSE06 supercell at one k-point, with the atoms held where r²SCAN left them after a search in PBEsol, and corrected for its size", "program": "VASP 6.6.1, with our DFT code for the band gap and the permittivities, and pydefect 0.10.1 for the correction"}, "notes": ["Charges from +1 to −3 were calculated, in a supercell of 48 atoms whose images lie 10.4 Å apart. There, at one mean-value k-point, away from Γ, VASP relaxed 24 defect structures with PBEsol, and then, with r²SCAN, the best at each charge that the defect held. A relaxation stops, often at its first step in the second functional, once it is predicted to gain under 4 meV more in the first or 8 meV in the second, and that gain is counted. One that runs out of steps may have up to 50 meV left. The size correction (after Kumagai and Oba) uses a static permittivity of 9.9 to 10.7 by axis.", "The remaining notes are on the crystal's structure and ground state.", "r²SCAN puts Cu's and Ag's filled d levels too high, so such a compound's gap is typically 0.6 to 1.1 eV too narrow, and can close."], "caution": "Some of these results are doubtful; see the notes after them.", "structure": {"cell": {"a": 5.542, "c": 11.294}, "sites": [["Cu", "4d", 0, 0.5, 0.25], ["Ga", "2a", 0, 0, 0], ["Al", "2b", 0, 0, 0.5], ["Se", "8i", 0.2481, 0.2481, 0.3728]], "relaxed_in": "r²SCAN", "starting_structure": "a calculated one from the Alexandria database"}, "values": {"host_band_gap_eV": 1.37, "further_charges_may_be_stable": true}, "ground_state": {"method": "r²SCAN", "program": "our DFT code", "energy_above_hull_meV_per_atom": 13, "magnetic_order": "none"}, "notes_on_the_results": {"notes": ["VASP then ran HSE06 on four of the defect's structures and on the perfect cell, with the atoms held. Those are the states that were stable in r²SCAN or might become so, and the hybrid hasn't tested any other charge. The valence-band top is the perfect cell's highest level, moved by r²SCAN's step from its k-point to the true top, and the gap of 1.4 eV is HSE06's by our DFT code.", "A carrier is widely spread in the hybrid. In so small a cell its exchange with itself and the size correction then make its level too deep, so that isn't settled. In our tests such acceptors came out 0.15 to 0.35 eV deeper than measured.", "As the Fermi level rises through the gap, the defect's charge goes from 0 to −1, then −2, then −3. (0/−1) isn't settled, and came out 0.36 eV above the valence-band top and 1.01 eV below the conduction-band bottom. (−1/−2) lies 0.53 eV above the valence-band top and 0.84 eV below the conduction-band bottom. (−2/−3) lies 1.09 eV above the valence-band top and 0.28 eV below the conduction-band bottom. No positive state was found to be stable in the gap.", "Counting from the valence-band top, the study from r²SCAN's energies, in the same gap, has (0/−1) shallow, about 0.077 eV from the valence-band top by a hydrogen-like model; (−1/−2) at 0.93 eV. Not all of that study's levels are settled.", "At a charge of −3, its 4 nearest Se (at first 2.44 Å away) move about 0.05 Å inwards. At a charge of −2, with one unpaired electron, its 4 nearest Se (at first 2.44 Å away) move about 0.1 Å inwards. At a charge of −1, its 4 nearest Se (at first 2.44 Å away) move about 0.1 Å inwards. At a charge of 0, with one unpaired electron, its 4 nearest Se (at first 2.44 Å away) move about 0.15 Å inwards.", "At a charge of 0 a carrier has a wide orbital, which in so small a cell gains up to 0.13 eV too much by exchange with itself, so it may be bound that much less.", "At a charge of +1 at least one starting structure didn't settle, or rearranged the whole cell, and is left out. At a charge of −1 or above, the vacancy's holes can bond the anions around it in many ways. So further starting structures brought those anions together, or moved one towards the empty site. The most promising new structures, if any, were also relaxed in r²SCAN, and count where it finds them clearly lower. A still lower one isn't ruled out. That near the conduction-band bottom, and at so high a charge, (−2/−3) may not lie in the gap at all, given the error of the correction for the cell's size.", "The study in r²SCAN has these doubts, which the hybrid hasn't tested. With the Fermi level at the conduction-band bottom, Cu on Ga's site and a distant vacancy of Cu together cost 1.4 eV less, so there this vacancy may turn into such a pair.", "The remaining notes are on the crystal's structure and ground state.", "Another structure of this formula, one from the Materials Project in space group I-4, lies 12 meV per atom below the crystal."], "on_the_method": {"known_error": "This sort of defect wasn't checked systematically, but donors' levels deeper than 0.1 eV were 0.3 eV from measured ones on average, and anion vacancies' 0.5 eV."}}, "run_times": {"this_property": ["Our DFT code, r²SCAN single point (8 atoms, 75 k-points): 7 s on 4 vCPUs (AMD EPYC).", "Our DFT code, HSE06 single point with band energies (8 atoms, 5×5×5 k-mesh, bands at 1 k-point): 75 s on 16 vCPUs (AMD EPYC).", "Our DFT code, r²SCAN single point with band energies (8 atoms, 147 k-points, bands at 4 k-points): 8 s on 4 vCPUs (AMD EPYC).", "Our DFT code, r²SCAN DFPT Γ-point phonons, permittivity and Born charges with their ground state (8 atoms, 245 k-points, further k-points of its own for the field's response): 2.5 min on 16 vCPUs (Intel Xeon).", "pydefect, finite-size charge corrections, 28 runs: 2 to 4 s each on 4 vCPUs, summing to 63 s.", "Its runs, timed or not, include those on the perfect crystal, and the semilocal search for the defect's structures."]}}